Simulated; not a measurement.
{"formula": "Gd2OSeF2", "space_group": "P6_3/m", "property": "band gap", "method": {"name": "HSE06, without phonons or spin–orbit coupling", "program": "dft", "known_error": "In our tests on 150 semiconductors to which it gave 1 to 4 eV, HSE06 missed the measured gap by 0.3 eV on average, and was up to about 1 eV too narrow in ionic ones."}, "notes": ["HSE06 with spin–orbit coupling isn't set up here for magnets.", "The remaining notes are on the crystal's structure and ground state.", "r²SCAN can choose the wrong magnetic order, or give one to a crystal that really has none."], "caution": "The crystal's structure or ground state is in some doubt; see the notes after the results.", "values": {"band_gap_eV": 3.77, "gap_type": "direct", "valence_top_at": "Γ", "conduction_bottom_at": "Γ", "least_direct_gap_eV": 3.77, "band_gap_with_spin_orbit_eV": null}, "structure": {"cell": {"a": 13.519, "c": 3.786}, "sites": [["Gd", "6h", 0.0555, 0.2898, 0.25], ["Gd", "6h", 0.118, 0.6028, 0.25], ["O", "6h", 0.4275, 0.0147, 0.25], ["Se", "6h", 0.487, 0.2814, 0.25], ["F", "6h", 0.0667, 0.7514, 0.25], ["F", "6h", 0.2089, 0.1071, 0.25]], "relaxed_in": "r²SCAN", "starting_structure": "a calculated one from the Materials Project"}, "ground_state": {"method": "r²SCAN", "program": "dft", "energy_above_hull_meV_per_atom": 0, "band_gap_eV": 2.75, "magnetic_order": "antiferromagnetic", "kind_of_order_is_decided_in_this_method": false}, "notes_on_the_results": {"notes": ["The remaining notes are on the crystal's structure and ground state.", "The magnetic order is undecided, since the lowest states are too close to rank with confidence."]}, "run_times": {"this_property": ["HSE06 single point with band energies (36 atoms, 20 k-points, bands at 5 k-points, spin-polarised): 4.8 min on 32 vCPUs (Intel Xeon)."]}}